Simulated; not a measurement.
{"formula": "La4PtN2", "space_group": "Cmcm", "property": "orbital make-up of the electronic states", "method": {"name": "r²SCAN, with Löwdin's projections of the states", "program": "our DFT code", "known_error": "In our tests on 61 crystals, our DFT code and VASP agreed within 0.05 eV on a centre and 1 point on a share nine times in ten, but another choice of orbitals often changes a share by 10 to 60% of itself, and typically moves a centre by 0.1 eV, or by 0.3 for an early metal's d and 0.7 for a metal's p."}, "notes": ["Our DFT code projects the states on free atoms' orbitals, made orthogonal by Löwdin's method, and our own script averages over energy, so counts and shares are approximate.", "A shell's centre is the mean energy of the middle 80% of its filled states, over all its element's atoms, and its marks are the means around their 10% and 90% points. Its count includes its share of the bonds, so a formally empty shell has one too.", "What a shell has below the lowest energy that is counted, as in the 2s bands of N, O and F, is left out, so its count can be short.", "Energies are from the Fermi level, and states are counted down to −12 eV. A shell may have gaps between its marks, so its centre is a mean and needn't be a level. Weight in a distant band can pull a mark far out, and the centre too.", "Densities of states are of both spins, and are converged to about 5%, except beside narrow peaks and in dips. Those at the Fermi level are averaged over about 0.1 eV, so beside a steep edge they take in its tail.", "The rest of the states lies in shells that aren't named, such as most elements' outer s, or in no orbital, as between the atoms. Most metals' empty p shells aren't projected on, so their neighbours' counts and shares take in part of that weight.", "The d shell of La is wide enough to take in part of the neighbours' states, so its weight in the filled states and at the Fermi level can be too high.", "The f shell of La is empty in the free atom, so its count is mixed in from other states, and its weight in the filled states and at the Fermi level depends much on the projection.", "These states are calculated without spin–orbit coupling, which would split Pt 5d."], "caution": "The crystal's structure or ground state is in some doubt; see the notes after the results.", "structure": {"cell": {"a": 3.83, "b": 12.618, "c": 13.251}, "sites": [["La", "4a", 0, 0, 0], ["La", "4c", 0, 0.4325, 0.25], ["La", "8f", 0, 0.2714, 0.6091], ["Pt", "4c", 0, 0.1061, 0.25], ["N", "8f", 0, 0.3651, 0.0557]], "relaxed_in": "r²SCAN", "starting_structure": "a calculated one from the Alexandria database"}, "values": {"filled_shells": {"La 5d": {"electrons_per_atom": 1.8, "centre_eV": -2.27, "lower_mark_eV": -4.0, "upper_mark_eV": -0.2}, "La 4f": {"electrons_per_atom": 0.2, "centre_eV": -2.25, "lower_mark_eV": -3.7, "upper_mark_eV": -0.3}, "Pt 5d": {"electrons_per_atom": 8.9, "centre_eV": -3.55, "lower_mark_eV": -4.0, "upper_mark_eV": -2.9}, "N 2p": {"electrons_per_atom": 3.9, "centre_eV": -2.82, "lower_mark_eV": -3.7, "upper_mark_eV": -2.2}}, "states_at_the_fermi_level_per_eV_per_atom": 0.69, "mean_states_per_eV_per_atom_in_ranges_from_the_fermi_level": {"−1.5 to 0 eV": 0.38, "−0.3 to 0 eV": 0.63, "0 to 0.3 eV": 0.88, "0 to 1.5 eV": 0.75}, "shares_at_the_fermi_level_percent": {"La 5d": 68, "La 4f": 7, "N 2p": 5, "Pt 5d": 3, "the rest": 16}, "states_at_the_fermi_level_per_eV_per_atom_of_its_element": {"La 5d": 0.82, "La 4f": 0.083, "Pt 5d": 0.15, "N 2p": 0.13}}, "ground_state": {"method": "r²SCAN", "program": "our DFT code", "energy_above_hull_meV_per_atom": 87, "magnetic_order": "ferromagnetic", "kind_of_order_is_decided_in_this_method": false}, "notes_on_the_results": {"notes": ["Within 1.5 eV of the Fermi level the density of states, per eV and atom and averaged over about 0.1 eV, is highest (0.93) at +0.25 eV. Unaveraged, it is under 0.002, as in a gap or a very light band, from about −1.93 to −1.18 eV.", "The remaining notes are on the crystal's structure and ground state.", "The magnetic order is undecided, since a rougher run with opposed spins, which are slight within the atomic spheres, ended near or below parallel spins and wasn't followed up. DFT often gives a metal weak moments that the real one lacks, so this one's may not be real."]}, "run_times": {"this_property": ["Our DFT code, r²SCAN single point with density of states, 3 runs (14 atoms, 1,620-point k-mesh for the density of states, spin-polarised): from 3.2 min to 5.0 min (both of those: 900 k-points) on 16 vCPUs, summing to 12 min."]}}